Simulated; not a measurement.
{"formula": "RaGa2As2O7", "space_group": "R32", "property": "refractive index and optical absorption", "method": {"name": "r²SCAN by independent particles, moved to HSE06's gap, without excitons, local fields, phonons or spin–orbit coupling", "program": "dft", "known_error": "In our tests on 54 crystals with direct gaps over 1.2 eV, it missed the refractive index measured below the gap by 3% on average, while Abbe numbers were about a quarter too high, and absorption near the edge was often only half the measured."}, "notes": ["Coordinates of k are in the reciprocal axes of the conventional cell.", "The remaining notes are on the crystal's structure and ground state.", "Nearly all the compounds of Ra from which the hull is built are copies of like elements' compounds, so a missing competing phase is likelier than usual.", "The gap in r²SCAN is typically 20 to 30% too narrow, by our tests."], "structure": {"cell": {"a": 5.404, "c": 25.372}, "sites": [["Ra", "3a", 0, 0, 0], ["Ga", "6c", 0, 0, 0.4306], ["As", "6c", 0, 0, 0.2299], ["O", "3b", 0, 0, 0.5], ["O", "18f", 0.0181, 0.4375, 0.9329]], "relaxed_in": "r²SCAN", "starting_structure": "a guess, made by putting other elements into another crystal's structure, with its cell estimated from like compounds, by learned potentials and a fit to DFT's volumes"}, "values": {"refractive_index_at_long_wavelengths": 1.74, "electronic_permittivity": 3.02, "refractive_index_at_589_nm": 1.77, "refractive_index_at_589_nm_by_polarisation": {"across c": 1.79, "along c": 1.73}, "birefringence_at_long_wavelengths": 0.051, "birefringence_at_589_nm": 0.057, "abbe_number": 37, "onset_of_direct_absorption_at_1_per_μm_eV": 5.61, "onset_above_band_gap_eV": 0.13, "onset_of_direct_absorption_at_10_per_μm_eV": 5.61, "direct_absorption_at_589_nm_per_μm": 0, "efficiency_of_an_ideal_solar_cell_0.5_μm_thick_by_direct_absorption_percent": 0.0}, "ground_state": {"method": "r²SCAN", "program": "dft", "energy_above_hull_meV_per_atom": 0, "magnetic_order": "none"}, "notes_on_the_results": {"notes": ["Every transition is moved up by 0.90 eV, which makes the least direct gap 5.61 eV, as in HSE06. The band gap in HSE06 is 5.48 eV, and without phonons nothing is absorbed between the two.", "The transition across r²SCAN's least direct gap, at a point near k = (0.29, 0.37, 0.58), is allowed: its Kane energy 2|p|²/m is 1.69 eV, as a mean over polarisations (2.5 across c and 0.09 along c). That is summed over the 2 transitions within about 0.03 eV of the lowest.", "The polarisations' onsets lie close together: their spread, from where one reaches 1 per μm to where all do, is 0.02 eV.", "Up to 13 eV, the mean ε₂, smoothed by 0.1 eV, has 7 peaks, of which the lowest in energy and the most prominent are 2.0 at 5.8 eV, 2.8 at 6.4 eV, 2.8 at 7.3 eV and 3.0 at 11.8 eV.", "The onsets share the error of HSE06's gap. In our tests on crystals other than halides to which it gave 4 to 6 eV, HSE06 missed 14 measured band gaps by 0.4 eV on average, nearly always too narrow, and 28 edges of absorption by as much, either way."]}, "run_times": {"this_property": ["HSE06 single point with band energies (12 atoms, 36 k-points, bands at 4 k-points): 42 s on 16 vCPUs (Intel Xeon).", "r²SCAN single point with independent-particle optics, 2 runs (12 atoms, 108 k-points): 35 s (1 k-point for the optics, 31 empty bands) and 19 min (48 empty bands, k·p interpolation between the k-points) on 4 vCPUs (Intel Xeon).", "Together these used 88 vCPU-minutes."]}}